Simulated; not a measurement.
{"formula": "AgFeSe2", "space_group": "I-42d", "property": "the band gap in LAK, TASK, mTASK or HLE17, semilocal stand-ins for a hybrid", "method": {"name": "a meta-GGA made for gaps, starting from the crystal as relaxed in r²SCAN", "program": "VASP 6.6.1", "settings": {"functional": "mTASK"}, "run_in": "mTASK", "in_general": "Each meta-GGA is self-consistent on the ground state's structure and magnetic order, without spin–orbit coupling. Against measured gaps, our mean signed errors for s–p semiconductors and for insulators over 4.5 eV were: TASK +0.1 and −0.5 eV, mTASK +0.4 and +0.5, LAK −0.2 and −2.4, HLE17 −0.3 and −1.7, and r²SCAN −0.6 and −2.5. All were low for oxides with empty d shells, and TASK averaged −0.7 in oxides and fluorides. VASP gives the levels, and our own scripts find the band edges. Any check in GPAW calls Libxc through a wrapper of our own for LAK and HLE17, and makes some of its PAW files afresh."}, "structure": {"cell": {"a": 5.924, "c": 10.952}, "sites": [["Ag", "4a", 0, 0, 0], ["Fe", "4b", 0, 0, 0.5], ["Se", "8d", 0.2891, 0.25, 0.125]], "relaxed_in": "r²SCAN", "starting_structure": "a calculated one from the Alexandria database"}, "values": {"band_gap_in_mTASK_in_eV": 1.36, "excess_of_the_least_direct_gap_over_the_band_gap_in_mTASK_in_eV": 0.22}, "notes_on_the_results": {"notes": ["Band gap in mTASK, by VASP, on the structure and in the magnetic order that r²SCAN gave: 1.36 eV, indirect, from the zone-boundary point k = (0.5, 0.5, 0) to the zone-boundary point k = (0, 0, 1). The least direct gap is 1.57 eV, at the zone-boundary point k = (0.5, 0.5, 0). Here k is in the reciprocal axes of the conventional cell.", "Band gap in r²SCAN itself, by our DFT code in the ground state: 0.68 eV, indirect, from the zone-boundary point k = (0.5, 0.5, 0) to the zone-boundary point k = (0, 0, 1).", "Moments within atomic spheres in mTASK: Fe 3.79 μB (r²SCAN has 3.45)."]}, "run_times": {"this_calculation": ["VASP, mTASK ground state and band-edge search, including its r²SCAN start (8 atoms, 5×5×5 k-mesh, spin-polarised): 12 min on 16 vCPUs (AMD EPYC)."]}}